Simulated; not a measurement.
{"formula": "TeSe4", "space_group": "Cc", "property": "Seebeck coefficient against doping and temperature", "of": {"carriers": "electrons"}, "method": {"name": "Boltzmann equation at a constant relaxation time, on HSE06's bands with spin–orbit coupling, as our own script fitted them to its levels and r²SCAN's", "program": "The DFT code and BoltzTraP2 26.3.1", "known_error": "In our tests on 16 doped crystals with gaps under 1 eV in r²SCAN, it missed 66 measured coefficients by 20 μV/K in the median, and nine in ten by under 70. Our checks add no k-points between the lines that a note describes, so a value can occasionally be off by several times what they show, above all where many bands cross near an edge, as in a supercell."}, "notes": ["Each mass is that of one parabolic band with as many electrons and the same conductivity or Seebeck coefficient. Those are of the electrons alone, and count the undoped crystal's own among them.", "The values without an axis are for grains of all orientations side by side. In so low a symmetry the axes are the conductivity's principal ones, which are found anew at each doping and temperature.", "While one sign of carrier conducts, the coefficient depends on how the relaxation time changes with energy, and not on its length. The second set of values has scattering in proportion to the density of states, which in doped crystals missed measurements by more, nearly always falling short, and sometimes had the wrong sign.", "The highest power factor is sought among the dopings of 10¹⁷ to 10²¹ per cm³ that give the coefficient the carriers' own sign, and leave the Fermi level within 0.5 eV of the gap.", "Doping only moves the Fermi level in the static crystal's bands, which is crude at 10²¹ per cm³. Phonon drag and polarons are left out, and whether the crystal can be so doped or so heated isn't calculated.", "The remaining notes are on the crystal's structure and ground state.", "Without spin–orbit coupling, a narrow gap in r²SCAN+rVV10 of a compound of Sb, Te, Hg or Tl can be too wide as well as too narrow."], "caution": "Some of these results are doubtful; see the notes after them.", "values": {"net_doping_per_cm3": [1e+18, 1e+19, 1e+20, 1e+21], "seebeck_coefficient_microvolt_per_K": {"300 K": [-622, -424, -230, -65], "600 K": [-693, -495, -297, -107], "900 K": [-474, -525, -330, -134]}, "seebeck_coefficient_with_scattering_by_density_of_states_microvolt_per_K": {"300 K": [-581, -384, -194, -26], "600 K": [-651, -453, -256, -68], "900 K": [-209, -483, -293, -100]}, "seebeck_coefficient_by_axis_microvolt_per_K": {"best conducting": {"300 K": [-616, -418, -225, -60], "600 K": [-686, -488, -291, -101], "900 K": [-405, -518, -324, -128]}, "second": {"300 K": [-626, -428, -234, -76], "600 K": [-705, -507, -310, -123], "900 K": [-705, -542, -344, -148]}, "third": {"300 K": [-634, -436, -239, -66], "600 K": [-697, -499, -301, -106], "900 K": [-436, -525, -331, -132]}}, "conductivity_over_relaxation_time_1e18_per_ohm_m_s": {"300 K": [0.021, 0.21, 2.1, 20], "600 K": [0.019, 0.19, 1.9, 17], "900 K": [0.021, 0.16, 1.6, 14]}, "conductivity_over_relaxation_time_by_axis_1e18_per_ohm_m_s": {"best conducting": {"300 K": [0.038, 0.38, 3.8, 33], "600 K": [0.033, 0.33, 3.3, 27], "900 K": [0.037, 0.27, 2.7, 22]}, "second": {"300 K": [0.014, 0.14, 1.4, 14], "600 K": [0.013, 0.13, 1.3, 12], "900 K": [0.013, 0.12, 1.2, 11]}, "third": {"300 K": [0.012, 0.12, 1.2, 12], "600 K": [0.011, 0.11, 1.1, 10], "900 K": [0.013, 0.097, 0.96, 8.2]}}, "undoped_seebeck_coefficient_microvolt_per_K": {"600 K": 274, "900 K": 207}, "undoped_seebeck_coefficient_with_scattering_by_density_of_states_microvolt_per_K": {"600 K": 624, "900 K": 457}, "undoped_seebeck_coefficient_by_axis_microvolt_per_K": {"best conducting": {"600 K": 414, "900 K": 305}, "second": {"600 K": 350, "900 K": 272}, "third": {"600 K": -958, "900 K": -644}}, "undoped_conductivity_over_relaxation_time_1e18_per_ohm_m_s": {"600 K": 0.0003, "900 K": 0.016}, "undoped_conductivity_over_relaxation_time_by_axis_1e18_per_ohm_m_s": {"best conducting": {"600 K": 0.00062, "900 K": 0.033}, "second": {"600 K": 0.00019, "900 K": 0.011}, "third": {"600 K": 8.2e-05, "900 K": 0.0046}}, "undoped_carriers_of_each_sign_per_cm3": {"600 K": 5500000000000000.0, "900 K": 3.5e+17}, "fermi_level_above_the_conduction_band_bottom_eV": {"300 K": [-0.12, -0.06, 0.01, 0.13], "600 K": [-0.3, -0.18, -0.05, 0.11], "900 K": [-0.49, -0.32, -0.13, 0.08]}, "conductivity_mass_in_electron_masses": {"300 K": [1.3, 1.3, 1.3, 1.4], "600 K": [1.5, 1.5, 1.5, 1.7], "900 K": [1.7, 1.7, 1.8, 2.1]}, "seebeck_mass_in_electron_masses": {"300 K": [2.7, 2.7, 2.7, 2.2], "600 K": [2.3, 2.3, 2.3, 2.0], "900 K": [2.0, 2.0, 2.0, 1.7]}, "highest_power_factor_over_relaxation_time_1e10_W_per_m_K2_s": {"300 K": 13, "600 K": 24, "900 K": 28}, "doping_at_that_power_factor_per_cm3": {"300 K": 3e+20, "600 K": 4e+20, "900 K": 5e+20}, "seebeck_coefficient_at_that_power_factor_microvolt_per_K": {"300 K": -153, "600 K": -175, "900 K": -186}, "gap_of_these_bands_eV": 1.09}, "structure": {"cell": {"a": 14.878, "b": 4.822, "c": 10.174, "beta": 118.16}, "sites": [["Te", "4a", 0, 0.2116, 0], ["Se", "4a", 0.0762, 0.4433, 0.7494], ["Se", "4a", 0.1505, 0.1501, 0.6499], ["Se", "4a", 0.3561, 0.4734, 0.5494], ["Se", "4a", 0.3942, 0.305, 0.7836]], "relaxed_in": "r²SCAN+rVV10", "starting_structure": "a calculated one from the Alexandria database"}, "ground_state": {"method": "r²SCAN+rVV10", "program": "dft", "energy_above_hull_meV_per_atom": 117, "magnetic_order": "none"}, "notes_on_the_results": {"notes": ["The bands are r²SCAN's, corrected by a fit to HSE06's own levels at 37 k-points. Near the edges the fit misses a point that is left out of it by about 6 meV, on average.", "The bands have a gap of 1.09 eV, against a gap of 0.73 eV in r²SCAN with spin–orbit coupling.", "Within 0.3 eV of their bottom, the conduction bands have minima at a point near k = (0.67, 0, 0.13) (one valley, in one spin–orbit branch) and at a point near k = (1, 0.4, 0) (2 valleys, in one spin–orbit branch, 0.04 eV higher). Here k is in the reciprocal axes of the conventional cell. Valleys with a barrier of under 15 meV between them count as one. Where the coupling parts the spins, a valley that is named for a point may lie beside it. Where two bands cross, the interpolation can make the crossing look like a valley.", "The sums count the calculated bands' states within 1.2 eV of the band edges, with BoltzTraP2's limit on the Fermi function's argument (fd._FD_XMAX) set to 60. For the second set, our script finds the mean squared velocity at each energy in bins of 0.005 meV, on up to eight randomly shifted k-meshes.", "BoltzTraP2 interpolated the bands from 1,357 k-points that symmetry leaves distinct, and misses further points near the edges by about 1 meV. The crystal's lattice planes lie up to 9.0 Å apart, so each k-point near a band edge was put on a line of 12 across the zone, at right angles to those planes. As a check, the sums were repeated with lines of half as many, and with a Fourier series that is smoother from one line to the next, each time with other random shifts. That changes the given tables of Seebeck coefficients and conductivities by 2% or less, with a coefficient's size taken as at least 86 μV/K and at most 500.", "The undoped crystal's own electrons and holes change the coefficient by 10 μV/K or more up to 10¹⁸ per cm³ at 900 K, and the second set's often at heavier doping and lower temperature too. Those values hang on the gap, and on giving electrons and holes the same relaxation time.", "The undoped values hang on the gap, and the coefficient above all on the assumption that electrons and holes have the same relaxation time. At 600 K they hold only for a perfect crystal, since a real one's defects can outnumber so few carriers. At 300 K so few carriers cross the gap that they aren't given."]}, "run_times": {"this_property": ["r²SCAN single point, 2 runs (10 atoms): 11 s (36 k-points) and 24 s (120 k-points) on 4 vCPUs (AMD EPYC).", "r²SCAN single point with band energies, 2 runs (10 atoms, 81 k-points): 11 s (bands at 51 k-points) and 23 s (bands at 113 k-points) on 16 vCPUs (AMD EPYC).", "r²SCAN+SOC single point with band energies, 20 runs (10 atoms, 60 k-points): from 25 s (bands at 25 k-points) to 4.8 min (bands at 87 k-points) on 16 vCPUs, summing to 31 min.", "Gaussian-process model of a hybrid's correction to the bands, 3 runs: 4 s each on 4 vCPUs (AMD EPYC), summing to 12 s.", "HSE06+SOC single point with band energies, 3 runs (10 atoms, 16 k-points, light settings): from 1.7 min to 2.8 min (both of those: bands at 9 k-points) on 32 vCPUs (AMD EPYC), summing to 7.3 min.", "BoltzTraP2, band interpolation and Boltzmann transport, 3 runs (10 atoms, 16 bands): from 15 s (1,150 irreducible k-points) to 19 s (1,357 irreducible k-points) on 4 vCPUs (AMD EPYC), summing to 52 s.", "BoltzTraP2, band interpolation and search for valleys (10 atoms, 16 bands, 491 irreducible k-points): 4 s on 4 vCPUs (AMD EPYC).", "Together these used 12 vCPU-hours."]}}